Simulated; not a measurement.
{"formula": "Ca6InAl2", "space_group": "Immm", "property": "plasma frequency and Fermi velocity", "method": {"name": "r²SCAN", "program": "The DFT code and BoltzTraP2 26.3.1", "known_error": "In our tests on 28 metals, its plasma frequencies missed the measured ones by 13% in the median and were mostly too high, most of all in the magnets Fe and FeSn, at 1.7 and 2.6 times the measured."}, "notes": ["BoltzTraP2 interpolated the bands from 3187 irreducible k-points. The sums over the Fermi surface are at 300 K, without spin–orbit coupling. The plasma frequency is Drude's, unscreened. All electrons are taken to have one mean free path λ, which isn't calculated. Correlations that make electrons heavier are left out.", "These are the figures of the magnetic order that is given, and can change much with that order."], "caution": "The crystal's structure or ground state is in some doubt; see the notes after the results.", "values": {"plasma_frequency_eV": 2.27, "rms_fermi_velocity_1e5_m_per_s": 3.2, "resistivity_times_mean_free_path_1e-16_ohm_m2": 34.2, "lowest_plasma_frequency_eV": 1.42, "highest_plasma_frequency_eV": 2.6, "resistivity_times_mean_free_path_along_best_axis_1e-16_ohm_m2": 24.7, "resistivity_times_mean_free_path_along_worst_axis_1e-16_ohm_m2": 71.6, "spin_polarisation_of_current_percent": 16}, "structure": {"cell": {"a": 10.152, "b": 10.374, "c": 11.042}, "sites": [["Ca", "8l", 0, 0.2914, 0.3292], ["Ca", "8m", 0.1965, 0, 0.2487], ["Ca", "8n", 0.1811, 0.2731, 0], ["In", "2a", 0, 0, 0], ["In", "2c", 0.5, 0.5, 0], ["Al", "4e", 0.3605, 0, 0], ["Al", "4j", 0.5, 0, 0.3819]], "relaxed_in": "r²SCAN", "starting_structure": "a calculated one from the Alexandria database"}, "ground_state": {"method": "r²SCAN", "program": "dft", "energy_above_hull_meV_per_atom": 49, "magnetic_order": "ferromagnetic", "kind_of_order_is_decided_in_this_method": false}, "notes_on_the_results": {"notes": ["The plasma frequency is 2.60 eV along c, 2.59 along a and 1.42 along b, with a root mean square of 2.27.", "The resistivity times λ is 24.7 × 10⁻¹⁶ Ω m² along c, 30.0 along a and 71.6 along b, with a harmonic mean of 34.2.", "The mean plasma frequency is 1.73 eV for the majority spin and 1.48 eV for the minority spin, which add in squares. In these sums the two spins have 0.41 and 0.21 states per eV and atom, with root-mean-square velocities of 2.98 and 3.61 × 10⁵ m/s. With one relaxation time, the current's spin polarisation is 16%, in favour of the majority spin.", "The remaining notes are on the crystal's structure and ground state.", "The magnetic order is undecided, since a rougher run with opposed spins, which are slight within the atomic spheres, ended near or below parallel spins and wasn't followed up. DFT often gives a metal weak moments that the real one lacks, so this one's may not be real."]}, "run_times": {"this_property": ["r²SCAN single point with band energies, 15 runs (18 atoms, 192 k-points, spin-polarised): from 47 s (bands at 27 k-points) to 3.6 min (bands at 797 k-points) on 16 vCPUs (AMD EPYC), summing to 36 min.", "BoltzTraP2, band interpolation and Boltzmann transport, 5 runs (18 atoms): from 3 s (20 bands, 27 irreducible k-points) to 11 s (20 bands, 1,166 irreducible k-points) on 4 vCPUs (Intel Xeon), summing to 25 s.", "BoltzTraP2, band interpolation and Boltzmann transport (18 atoms, 20 bands, 3,187 irreducible k-points): 43 s on 32 vCPUs (Intel Xeon).", "Together these used 9.9 vCPU-hours."]}}